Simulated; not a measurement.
{"formula": "Rb2ICl", "space_group": "R-3m", "property": "refractive index and optical absorption", "method": {"name": "r²SCAN+rVV10 by independent particles, moved to HSE06's gap, without excitons, local fields, phonons or spin–orbit coupling", "program": "dft", "known_error": "In our tests on 54 crystals with direct gaps over 1.2 eV, it missed the refractive index measured below the gap by 3% on average, while Abbe numbers were about a quarter too high, and absorption near the edge was often only half the measured."}, "notes": ["If p, d or f levels of I form a band edge, spin–orbit coupling mixes them, which can shrink the spread between polarisations.", "The onsets rest on HSE06's gap, which is too narrow in such halides, and leave out excitons, which lower a real edge and so take back part of that error. In our tests on five, that gap lay from 1.5 eV under the measured edge of absorption to 0.3 above it.", "The remaining notes are on the crystal's structure and ground state.", "The gap of a halide in r²SCAN+rVV10 is typically 25 to 35% too narrow, by our tests.", "With spin–orbit coupling a gap in r²SCAN+rVV10 is usually too narrow, so it needn't be nearer the real one than the gap without."], "caution": "Some of these results are doubtful; see the notes after them.", "structure": {"cell": {"a": 4.88, "c": 24.054}, "sites": [["Rb", "6c", 0, 0, 0.24], ["I", "3a", 0, 0, 0], ["Cl", "3b", 0, 0, 0.5]], "relaxed_in": "r²SCAN+rVV10", "starting_structure": "a calculated one from the Alexandria database"}, "values": {"refractive_index_at_long_wavelengths": 1.64, "electronic_permittivity": 2.7, "refractive_index_at_589_nm": 1.67, "refractive_index_at_589_nm_by_polarisation": {"across c": 1.67, "along c": 1.68}, "birefringence_at_long_wavelengths": 0.008, "birefringence_at_589_nm": 0.009, "abbe_number": 33, "onset_of_direct_absorption_at_1_per_μm_eV": 4.93, "onset_above_band_gap_eV": 0.06, "onset_of_direct_absorption_at_10_per_μm_eV": 6.03, "direct_absorption_at_589_nm_per_μm": 0, "efficiency_of_an_ideal_solar_cell_0.5_μm_thick_by_direct_absorption_percent": 0.0}, "ground_state": {"method": "r²SCAN+rVV10", "program": "dft", "energy_above_hull_meV_per_atom": 16, "magnetic_order": "none"}, "notes_on_the_results": {"notes": ["Every transition is moved up by 0.57 eV, which makes the least direct gap 4.88 eV, as in HSE06. That is also its band gap.", "The transition across r²SCAN+rVV10's least direct gap, at Γ, is allowed: its Kane energy 2|p|²/m is 2.50 eV, as a mean over polarisations (3.7 across c and 0.00 along c). That is summed over the 2 transitions within about 0.03 eV of the lowest.", "Some polarisation reaches 1 per μm at 4.90 eV, and at 5.36 eV all of them do, a spread of 0.46 eV. By axis, it is first reached at 4.90 eV across c and 5.36 eV along c.", "Up to 12 eV, the mean ε₂, smoothed by 0.1 eV, has peaks of 3.7 at 7.5 eV and 4.8 at 9.4 eV.", "Spin–orbit coupling, which is left out, narrows the least direct gap by 0.34 eV, and may move the onsets by as much."]}, "run_times": {"this_property": ["HSE06 single point (4 atoms, 32 k-points): 3 s on 16 vCPUs (AMD EPYC).", "r²SCAN+rVV10 single point with independent-particle optics (4 atoms, 108 k-points, 50 bands, k·p interpolation between the k-points): 16 s on 4 vCPUs (Intel Xeon).", "r²SCAN+rVV10 single point with independent-particle optics (4 atoms, 108 k-points, 1 k-point for the optics, 14 empty bands): 11 s on 4 vCPUs (Intel Xeon).", "Together these used 2.6 vCPU-minutes."]}}